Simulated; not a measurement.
{"formula": "Ca2Mg2Ni15", "space_group": "R-3m", "property": "relaxed structure and formation energy", "method": {"name": "r²SCAN", "program": "dft", "known_error": "On magnetic metals in our tests, it missed measured formation enthalpies by 0.08 eV per atom and volumes by 2% on average. Its competing phases and elements may have used any of our builds. Put on one zero, their energies agreed within 0.13 meV per atom in nine of ten, but about one magnetic run in fifty ended in another state."}, "notes": ["A learned potential took the relaxation's first steps, and DFT finished it. No distortion of lower symmetry was looked for, except any that an order of spins or orbitals brings, so the crystal may be unstable against one.", "The hull is built from a list of measured and predicted phases of these elements, in the same method. Most of those were relaxed by a learned potential and then loosely by DFT, which in a few left the potential's cell as it was.", "In our tests the cohesive energies of 22 transition metals missed by 0.4 eV per atom on average, and a compound carries its elements' errors in proportion.", "The states at the Fermi level are averaged over about 0.1 eV.", "A label such as Ni1 counts that element's sites, in the structure's order.", "The formation energy is relative to fcc Ca, hcp Mg and ferromagnetic fcc Ni.", "Our list of phases has no other structure of this formula, so none was compared.", "r²SCAN can give a metal moments that are too large, or that the real one lacks, and can choose the wrong order."], "values": {"formation_energy_eV_per_atom": -0.071, "energy_above_hull_meV_per_atom": 33, "cohesive_energy_eV_per_atom": 4.14, "band_gap_eV": 0.0, "states_at_fermi_level_per_eV_per_atom": 0.95, "unenhanced_sommerfeld_coefficient_mJ_per_K2_per_mol_of_atoms": 2.23, "density_g_per_cm3": 6.85, "volume_Å3_per_atom": 12.87, "magnetic_order": "ferromagnetic", "kind_of_order_is_decided_in_this_method": true, "net_moment_μB_per_formula_unit": 6.88, "dimensions_of_bonding": 3, "is_polar": false, "nearest_neighbours_Å": {"Ni–Ni": 2.38, "Mg–Ni": 2.53, "Ca–Ni": 2.92}, "neighbours": {"Ca": "18 Ni at 2.92 to 3.30 Å, 1 Mg at 2.99 Å and 1 Ca at 3.57 Å", "Mg": "12 Ni (3 at 2.53, 3 at 2.57 and 6 at 2.80 Å), 1 Mg at 2.56 Å and 1 Ca at 2.99 Å", "Ni1": "8 Ni (4 at 2.38 and 4 at 2.42 Å), 2 Mg at 2.53 Å and 2 Ca at 3.30 Å [icosahedron]", "Ni2": "8 Ni at 2.38 to 2.53 Å, 2 Mg at 2.80 Å and 2 Ca at 2.96 Å", "Ni3": "8 Ni at 2.42 to 2.53 Å, 1 Mg at 2.57 Å and 3 Ca (1 at 2.92, 1 at 3.08 and 1 at 3.21 Å) [distorted icosahedron]"}, "lowest_mixture_of_other_formulas": [{"formula": "CaMg2Ni9", "space_group": "R-3m", "share_of_atoms": 0.632, "formation_energy_eV_per_atom": -0.126, "structure_is_from": "the Materials Project"}, {"formula": "Ca2Ni7", "space_group": "R-3m", "share_of_atoms": 0.237, "formation_energy_eV_per_atom": -0.105, "structure_is_from": "the Materials Project"}, {"formula": "Ni", "share_of_atoms": 0.132}], "energy_above_that_mixture_meV_per_atom": 33}, "structure": {"cell": {"a": 8.365, "c": 12.104}, "sites": [["Ca", "6c", 0, 0, 0.3524], ["Mg", "6c", 0, 0, 0.1056], ["Ni", "9d", 0.5, 0, 0.5], ["Ni", "18f", 0.2978, 0, 0], ["Ni", "18h", 0.1665, 0.8335, 0.489]], "relaxed_in": "r²SCAN", "before_relaxation": {"source": "a calculated one from the Alexandria database", "space_group": "R-3m", "cell": {"a": 8.44, "c": 12.248}, "sites": [["Ca", "6c", 0, 0, 0.3519], ["Mg", "6c", 0, 0, 0.1056], ["Ni", "9d", 0.5, 0, 0.5], ["Ni", "18f", 0.2982, 0, 0], ["Ni", "18h", 0.1663, 0.8337, 0.4888]]}}, "notes_on_the_results": {"notes": ["The relaxed crystal is itself among the listed phases, one from Alexandria."]}, "run_times": {"relaxation_and_ground_state": ["The learned potential PET-OMat, first guess at the structure, which DFT may not use (19 atoms): 17 s on 4 vCPUs (Intel Xeon).", "r²SCAN single point, 2 runs (19 atoms): 28 s (50 k-points, spin-polarised) and 35 s (200 k-points, light settings) on 4 vCPUs (Intel Xeon).", "r²SCAN single point, 16 runs (spin-polarised): from 16 s (19 atoms, 200 k-points, light settings) to 5.7 min (38 atoms, 200 k-points) on 16 vCPUs (Intel Xeon), summing to 20 min.", "r²SCAN relaxation, 2 runs (spin-polarised, 5 steps): 48 s (19 atoms, 175 k-points) and 4.5 min (38 atoms, 90 k-points) on 16 vCPUs (Intel Xeon).", "r²SCAN single point with band energies (19 atoms, 400 k-points, bands at 110 k-points, spin-polarised): 2.1 min on 16 vCPUs (Intel Xeon).", "Together these used 7.5 vCPU-hours."]}}